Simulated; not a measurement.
{"formula": "Tl2PaSb2Se6", "space_group": "C2/m", "property": "Bader charges", "method": {"name": "r²SCAN+rVV10, with Bader's analysis of the density", "program": "our DFT code", "known_error": "In our tests on over 100 crystals, our DFT code's and VASP's mean charges of an element differed by 0.01 e in the median, and by about 0.3 e at most, in perchlorates, where our DFT code's match a calculation with all the electrons."}, "notes": ["A Bader charge is not an oxidation state: in a salt it's usually smaller, and in an alloy it also counts how the atoms share the space.", "Our own script averages the atoms' charges, and gives any maximum of the density on a bond between two like atoms of a non-metal or metalloid to those atoms.", "The values leave out spin–orbit coupling.", "The remaining notes are on the crystal's structure and ground state.", "Few compounds of Pa have been made, so a missing competing phase is likelier than usual.", "A partly filled 5f shell has several states in r²SCAN, and a calculation can end in one that is up to 0.1 eV per atom above the lowest, with another gap and another ranking of the magnetic orders.", "r²SCAN puts the filled 5f levels of protactinium too high and the empty ones too low, so the real gap may be much wider than r²SCAN's.", "The ground state's band edges weren't searched for again with spin–orbit coupling, so its gap with that may be too wide. The ground state's two gaps alone don't show whether spin–orbit coupling has inverted the bands.", "With spin–orbit coupling a gap in r²SCAN+rVV10 is usually too narrow, unless the bands are inverted, so it needn't be nearer the real one than the gap without.", "r²SCAN+rVV10 can choose the wrong magnetic order, or give one to a crystal that really has none."], "caution": "The crystal's structure or ground state is in some doubt; see the notes after the results.", "values": {"mean_charges_e": {"Tl": 0.57, "Pa": 2.06, "Sb": 1.06, "Se": -0.89}, "mean_basin_volumes_Å3": {"Tl": 31.8, "Pa": 21.8, "Sb": 22.2, "Se": 34.1}}, "structure": {"cell": {"a": 7.169, "b": 12.55, "c": 7.958, "beta": 107.79}, "sites": [["Tl", "4g", 0, 0.1649, 0], ["Pa", "2c", 0, 0, 0.5], ["Sb", "4h", 0, 0.3317, 0.5], ["Se", "4i", 0.2634, 0, 0.2899], ["Se", "8j", 0.236, 0.166, 0.7084]], "relaxed_in": "r²SCAN+rVV10", "starting_structure": "a calculated one from the Alexandria database"}, "ground_state": {"method": "r²SCAN+rVV10", "program": "our DFT code", "energy_above_hull_meV_per_atom": 45, "magnetic_order": "antiferromagnetic"}, "notes_on_the_results": {"notes": ["The remaining notes are on the crystal's structure and ground state.", "The ground state's moments on protactinium are the spins alone, without the orbital moments that spin–orbit coupling brings. The real moments on protactinium, and their order, may be quite different, or they may vanish."]}, "run_times": {"this_property": ["Our DFT code, r²SCAN+rVV10 single point with Bader charges (22 atoms, 60 k-points, spin-polarised): 4.3 min on 16 vCPUs (Intel Xeon)."]}}